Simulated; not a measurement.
{"formula": "TiFe6Si5", "space_group": "Immm", "property": "relaxed structure and formation energy", "method": {"name": "r²SCAN", "program": "dft", "known_error": "On alloys and other crystals with few anions or none in our tests, it missed measured formation enthalpies by 0.05 eV per atom and volumes by 1.5% on average. Its competing phases and elements may have used any of our builds. Put on one zero, their energies agreed within 0.13 meV per atom in nine of ten, but about one magnetic run in fifty ended in another state."}, "notes": ["A learned potential took the relaxation's first steps, and DFT finished it. No distortion of lower symmetry was looked for, except any that an order of spins or orbitals brings, so the crystal may be unstable against one.", "The hull is built from a list of measured and predicted phases of these elements, in the same method. Most of those were relaxed by a learned potential and then loosely by DFT, which in a few left the potential's cell as it was.", "In our tests the cohesive energies of 22 transition metals missed by 0.4 eV per atom on average, and a compound carries its elements' errors in proportion.", "A label such as Fe1 counts that element's sites, in the structure's order.", "The formation energy is relative to ω-Ti (lower in r²SCAN than its usual form), ferromagnetic bcc Fe and diamond Si.", "Our list of phases has no other structure of this formula, so none was compared.", "r²SCAN puts the magnetic metals Cr, Fe and Co too low in energy beside many of their compounds, so one that has been made can seem unstable, most of all where that element is among its competing phases. In our tests, the formation energies of CoSb, Co₂P, Zr₂Co, HfCo₂, FeGe, FeSi and Cr₃Si lay about 0.1 to 0.2 eV per atom above measured ones, but those of Pt's alloys with Cr or Fe (CrPt₃, FePt, FePt₃ and Fe₃Pt) lay about as far below."], "caution": "Some of these results are doubtful; see the notes after them.", "values": {"formation_energy_eV_per_atom": -0.369, "energy_above_hull_meV_per_atom": 0, "cohesive_energy_eV_per_atom": 5.04, "band_gap_eV": 0.0, "states_at_fermi_level_per_eV_per_atom": 0.04, "unenhanced_sommerfeld_coefficient_mJ_per_K2_per_mol_of_atoms": 0.09, "density_g_per_cm3": 6.9, "volume_Å3_per_atom": 10.5, "magnetic_order": "none", "dimensions_of_bonding": 3, "is_polar": false, "nearest_neighbours_Å": {"Fe–Si": 2.35, "Ti–Fe": 2.42}, "neighbours": {"Ti": "8 Fe (4 at 2.42 and 4 at 2.44 Å) and 6 Si (4 at 2.75 and 2 at 2.76 Å)", "Fe1": "6 Si (2 at 2.35, 2 at 2.37 and 2 at 2.41 Å), 2 Ti at 2.42 Å and 6 Fe (1 at 2.65, 4 at 2.79 and 1 at 2.87 Å)", "Fe2": "7 Si at 2.36 to 2.41 Å, 1 Ti at 2.44 Å and 6 Fe at 2.70 to 2.82 Å", "Si1": "8 Fe (4 at 2.35 and 4 at 2.41 Å), 2 Ti at 2.76 Å and 4 Si at 2.77 Å", "Si2": "8 Fe (2 at 2.36 and 6 at 2.37 Å) and 6 Si (4 at 2.76 and 2 at 2.77 Å)", "Si3": "8 Fe (2 at 2.36, 4 at 2.40 and 2 at 2.41 Å), 2 Ti at 2.75 Å and 4 Si at 2.76 Å"}, "shortest_distances_of_other_pairs_Å": {"Ti–Ti": 3.9}, "lowest_mixture_of_other_formulas": [{"formula": "TiFe4Si3", "space_group": "P4/mmm", "share_of_atoms": 0.667, "formation_energy_eV_per_atom": -0.414, "structure_is_by_analogy": true}, {"formula": "FeSi", "space_group": "P2_13", "share_of_atoms": 0.333, "formation_energy_eV_per_atom": -0.276, "structure_is_from": "the Materials Project"}], "energy_above_that_mixture_meV_per_atom": -1}, "structure": {"cell": {"a": 3.896, "b": 5.516, "c": 11.726}, "sites": [["Ti", "2a", 0, 0, 0], ["Fe", "4h", 0, 0.2399, 0.5], ["Fe", "8l", 0, 0.2552, 0.17], ["Si", "2d", 0.5, 0, 0.5], ["Si", "4i", 0, 0, 0.3319], ["Si", "4j", 0.5, 0, 0.165]], "relaxed_in": "r²SCAN", "before_relaxation": {"source": "a guess, made by putting other elements into another crystal's structure, and relaxing or resizing it with learned potentials", "space_group": "Immm", "cell": {"a": 3.905, "b": 5.525, "c": 11.731}, "sites": [["Ti", "2a", 0, 0, 0], ["Fe", "4h", 0, 0.2401, 0.5], ["Fe", "8l", 0, 0.2548, 0.1699], ["Si", "2d", 0.5, 0, 0.5], ["Si", "4i", 0, 0, 0.3317], ["Si", "4j", 0.5, 0, 0.1647]]}}, "notes_on_the_results": {"notes": ["The states at the Fermi level are averaged over about 0.1 eV. Its bands overlap so little that this average may be what gives it most of them, so they and the Sommerfeld coefficient are only rough.", "The relaxed crystal is itself among the listed phases, one built by analogy with a form of TiFe₆Al₅.", "No lower state came from starting with parallel or opposed spins.", "It has no gap, as the valence and conduction bands overlap, by at least 0.05 eV.", "Its bands, in r²SCAN, touch or overlap only slightly, and that functional can close a real gap."]}, "run_times": {"relaxation_and_ground_state": ["The learned potential PET-OMat, first guess at the structure, which DFT may not use (12 atoms): 9 s on 4 vCPUs (Intel Xeon).", "r²SCAN single point, 13 runs (12 atoms): from 10 s (243 k-points, light settings) to 35 s (240 k-points, spin-polarised, light settings) on 4 vCPUs (AMD EPYC), summing to 4.8 min.", "r²SCAN single point, 6 runs (spin-polarised, light settings): from 11 s (12 atoms, 243 k-points) to 21 s (24 atoms, 160 k-points) on 16 vCPUs (AMD EPYC), summing to 1.8 min.", "r²SCAN relaxation, 3 runs (12 atoms): from 11 s (320 k-points, 5 steps) to 25 s (243 k-points, spin-polarised, 7 steps) on 16 vCPUs (AMD EPYC), summing to 59 s.", "r²SCAN single point with band energies, 2 runs (12 atoms, 360 k-points): 13 s (bands at 249 k-points) and 22 s (bands at 1,008 k-points) on 16 vCPUs (AMD EPYC).", "r²SCAN single point with band energies (12 atoms, 360 k-points, bands at 16 k-points): 14 s on 4 vCPUs (AMD EPYC).", "Together these used 74 vCPU-minutes."]}}